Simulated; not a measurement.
{"formula": "In2O3", "space_group": "Ia-3", "property": "point defect", "of": {"defect": "Cd on In's site", "site": ["In", "24d", 0.2839, 0, 0.25]}, "method": {"name": "DD-RSH-CAM supercell at one k-point, with the atoms relaxed from where r²SCAN left them after a search in PBEsol, and corrected for its size, with r²SCAN's changes of energy in a larger supercell of 160 atoms", "program": "VASP 6.6.1, with our DFT code for the band gap and the permittivities, and pydefect 0.10.1 for the correction", "known_error": "Four deep acceptors' levels were 0.4 to 1.2 eV deeper than measured; those tests had no larger supercell and no relaxation in the hybrid. This method failed a later check on impurities of many sorts, though it would have passed without the cases in Ge. It missed 6 of 24 measured levels, and we allowed at most a fifth. With each missed one put at a band edge, it was off by 19% of the gap on average, and a guess of mid-gap by 28%. That leaves out 82 more, which it hadn't settled or hadn't been run for. Of the 17 in hosts other than Ge it missed 3, and was off by 14%, against that guess's 25%."}, "notes": ["Each charge's spin was chosen at a k-point that splits degenerate levels, and in PBEsol unless another came close there, so a higher one may be the true one. Only the nearest neighbours are listed, so longer bonds may be left out. An element's sites are numbered in the order in which the structure lists them.", "In our tests on nine oxides of Zn, Cd or main-group metals, DD-RSH-CAM's gap was always wider than the measured one, by 0.7 eV on average. So this gap may be too wide, and levels may lie nearer one edge or both than is given.", "The remaining notes are on the crystal's structure and ground state.", "The gap of an oxide of Zn, Cd, In or tetravalent Sn in r²SCAN is often half the real one."], "caution": "Some of these results are doubtful; see the notes after them.", "structure": {"cell": {"a": 10.158}, "sites": [["In", "8a", 0, 0, 0], ["In", "24d", 0.2839, 0, 0.25], ["O", "48e", 0.0954, 0.1402, 0.6321]], "relaxed_in": "r²SCAN", "starting_structure": "a measured one from the Crystallography Open Database"}, "values": {"host_band_gap_eV": 3.7, "stable_charges": null, "transition_levels": [{"charges": "+1/-1", "above_valence_band_eV": null, "below_conduction_band_eV": null}]}, "ground_state": {"method": "r²SCAN", "program": "our DFT code", "energy_above_hull_meV_per_atom": 0, "magnetic_order": "none"}, "notes_on_the_results": {"notes": ["Charges from +1 to −1 were calculated, in a supercell of 80 atoms whose images lie 10.2 Å apart. There, at one mean-value k-point, away from Γ, VASP relaxed 28 defect structures with PBEsol, and then, with r²SCAN, the best at each charge that the defect held. A relaxation stops, often at its first step in the second functional, once it is predicted to gain under 4 meV more in the first or 8 meV in the second, and that gain is counted. One that runs out of steps may have up to 50 meV left. The size correction (after Kumagai and Oba) uses a static permittivity of 10.5. Each of two sites of In had its own search through the charges. The numbers here are for the site In2, on which the defect costs least in PBEsol at a charge of −1.", "VASP then relaxed the perfect cell and three of the defect's structures in DD-RSH-CAM, on the same lattice. The perfect cell's atoms moved by up to 0.02 Å, which gained 0.05 eV, and the defect's structures were given the same moves beforehand. The valence-band top is the perfect cell's highest level, moved by r²SCAN's step from its k-point to the true top. The gap of 3.70 eV is DD-RSH-CAM's by our DFT code on r²SCAN's structure, plus the 0.01 eV by which relaxing widened it at the cell's k-point. DD-RSH-CAM's share of exact exchange falls from 100% at short range to 23% at long range, which is the inverse of the crystal's electronic permittivity, and is half way between at 0.3 Å.", "The study in r²SCAN has these doubts. At a charge of +1, but for the move of the valence-band top to HSE06's, holes are bound hardly more deeply than in the perfect crystal, if at all, and may lie on the host. So that charge isn't counted. Whether a charge more positive than 0 is stable isn't known, since that turns on an energy that this method can't give. The hybrid started only from its structures, so a level beside a charge of +1 isn't settled here either.", "With r²SCAN, VASP also relaxed the states that are stable or nearly so in a larger supercell, of 160 atoms whose images lie 14.4 Å apart, and corrected them likewise. That changed their energies by −0.01 eV at +1 and −0.01 eV at −1. DD-RSH-CAM wasn't run in that cell, and its energies at those charges are given the same changes.", "As the Fermi level rises through the gap, the defect's charge seems to go from +1 to −1. (+1/−1) isn't settled: at a charge of 0, the search for a trapped hole found only one that has at most a quarter of its orbital on any one atom, and whose depth this method can't give. Such a carrier can still be a small polaron that one atom shares with its neighbours. By r²SCAN or r²SCAN+rVV10, with the self-interaction taken out, most that we examined had over two thirds of their orbital on seven atoms. Whatever that state's energy, the charges +1 and −1 cross 1.70 eV above the valence-band top and 2.00 eV below the conduction-band bottom, so the acceptor level is at least that deep. The charge of +1 may not be stable at all, since the state at a charge of 0 may lie lower.", "Counting from the valence-band top, the study from r²SCAN's energies, in HSE06's gap of 2.6 eV, has (+1/−1) unsettled at 1.01 eV. Not all of that study's levels are settled.", "At a charge of −1, it has 6 O at 2.23 to 2.34 Å, where In had 6 O at 2.14 to 2.21 Å. At a charge of +1, with two unpaired electrons and 79% of the atoms' spin on two O, it has 6 O at 2.15 to 2.53 Å, where In had 6 O at 2.14 to 2.21 Å.", "The defect's own relaxation in DD-RSH-CAM gained 0.76 eV at +1 and 0.01 eV at −1.", "The levels on the other site are only for information, and are from r²SCAN's energies in the first supercell, counted from HSE06's valence-band top. On In1 it costs 0.01 eV more in mid-gap, and has (+1/−1) unsettled at 1.00 eV. So a lower state on another site may have been missed.", "These further numbers aren't settled. A state at a charge of 0 isn't counted, since a carrier is held only weakly or loosely, and a distortion that wasn't calculated might trap it. If it is counted, then by DD-RSH-CAM's own states, at +1, 0 and −1, the metastable (0/−1) lies 1.63 eV above the valence-band top, and the uncounted state at a charge of 0 misses being stable by 0.06 eV.", "No functional gave this defect settled charges or levels, so there are none to compare.", "Across a series of dopants on In's site in this crystal, r²SCAN and HSE06 mostly agree on the trend of the levels that both give as values. Among 13 dopants, 40 pairs of those levels have the same charges and lie at least 5% of the gap apart in some functional, and both put 38 of these pairs in the same order. That leaves out any level that one of them doesn't settle, on which they may agree less. On whether a dopant can turn positive, negative, both or neither anywhere in the gap, they agree for 12 of the 14 whose stable charges both give. DD-RSH-CAM has too few of those levels to be compared."]}, "run_times": {"this_property": ["Our DFT code, r²SCAN DFPT permittivity and Born charges with their ground state (40 atoms, 3×3×3 k-mesh, further k-points of its own for the field's response): 66 s on 16 vCPUs (AMD EPYC).", "Our DFT code, RPA@r²SCAN dielectric matrix at one q-point with its ground state (40 atoms, 1 k-point, 2,186 empty bands, 100 eV screening cutoff): 75 s on 16 vCPUs (AMD EPYC).", "Our DFT code, DD-RSH-CAM single point (40 atoms, 3×3×3 k-mesh): 2.2 min on 16 vCPUs (AMD EPYC).", "Our DFT code, DD-RSH-CAM's screened stand-in single point with band energies (40 atoms, 3×3×3 k-mesh, bands at 4 k-points): 3.5 min on 32 vCPUs (AMD EPYC).", "Our DFT code, r²SCAN single point (40 atoms, 3×3×3 k-mesh): 7 s on 4 vCPUs (AMD EPYC).", "Our DFT code, HSE06 single point with band energies (40 atoms, 3×3×3 k-mesh, bands at 4 k-points): 1.7 min on 32 vCPUs (AMD EPYC).", "Our DFT code, r²SCAN single point with band energies (40 atoms, 32 k-points, bands at 4 k-points): 18 s on 4 vCPUs (AMD EPYC).", "Our DFT code, r²SCAN DFPT Γ-point phonons, permittivity and Born charges with their ground state (40 atoms, 3×3×3 k-mesh, further k-points of its own for the field's response): 2.6 min on 16 vCPUs (AMD EPYC).", "pydefect, finite-size charge corrections, 47 runs: 2 to 4 s each on 4 vCPUs, summing to 1.9 min.", "Its runs, timed or not, include those on the perfect crystal, and the semilocal search for the defect's structures."]}}